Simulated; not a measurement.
{"formula": "Na2Pd2US4", "space_group": "C2/m", "property": "relaxed structure and formation energy", "method": {"name": "r²SCAN", "program": "dft", "known_error": "On compounds of Pa to Cm in our tests, with or without rVV10, it missed over 50 measured formation enthalpies by 0.07 to 0.08 eV per atom and 147 volumes by 2.2% on average. Its competing phases and elements may have used any of our builds. Put on one zero, their energies agreed within 0.13 meV per atom in nine of ten, but about one magnetic run in fifty ended in another state."}, "notes": ["A learned potential took the relaxation's first steps, and DFT finished it. No distortion of lower symmetry was looked for, except any that an order of spins or orbitals brings, so the crystal may be unstable against one.", "The values with spin–orbit coupling rest on a further run, with no atom moved and the spins started along c. All the others leave it out. With Pa to Cm we haven't tested the coupling's effect on the formation energy against measurement, and it can differ much between functionals and between programs.", "The hull is built from a list of measured and predicted phases of these elements, in the same method. Most of those were relaxed by a learned potential and then loosely by DFT, which in a few left the potential's cell as it was.", "In our tests the cohesive energies of 22 transition metals missed by 0.4 eV per atom on average, and a compound carries its elements' errors in proportion.", "In our tests the cohesive energies of Th to Cm missed by up to 1 eV per atom.", "A label such as S1 counts that element's sites, in the structure's order.", "The formation energy is relative to bcc Na, fcc Pd (ferromagnetic in r²SCAN, unlike the real metal; the moments lower that metal by about 10 meV per Pd atom), α-U and orthorhombic S₈.", "Our list of phases has no other structure of this formula, so none was compared.", "A partly filled 5f shell has several states in r²SCAN, and a calculation can end in one that is up to 0.1 eV per atom above the lowest, with another gap and another ranking of the magnetic orders. In our tests, r²SCAN's volumes for metals with moments on uranium ran from 4% too small to 7% too large.", "The moments on uranium are the spins alone, without the orbital moment, which opposes the spin and is usually as large or larger. The real moments on uranium, and their order, may be quite different, and in many such metals they vanish.", "Uranium has no stable isotope, so this crystal is radioactive.", "r²SCAN can give a metal moments that are too large, or that the real one lacks, and can choose the wrong order."], "caution": "Some of these results are doubtful; see the notes after them.", "structure": {"cell": {"a": 14.115, "b": 3.91, "c": 7.171, "beta": 111.92}, "sites": [["Na", "4i", 0.1332, 0, 0.5664], ["Pd", "4i", 0.3061, 0, 0.9607], ["U", "2a", 0, 0, 0], ["S", "4i", 0.1978, 0, 0.226], ["S", "4i", 0.4818, 0, 0.2436]], "relaxed_in": "r²SCAN", "before_relaxation": {"source": "a calculated one from the Alexandria database", "space_group": "C2/m", "cell": {"a": 14.234, "b": 3.895, "c": 7.167, "beta": 112.18}, "sites": [["Na", "4i", 0.1331, 0, 0.5729], ["Pd", "4i", 0.3126, 0, 0.9711], ["U", "2a", 0, 0, 0], ["S", "4i", 0.1957, 0, 0.2232], ["S", "4i", 0.485, 0, 0.2461]]}}, "values": {"formation_energy_eV_per_atom": -1.165, "energy_above_hull_meV_per_atom": 94, "cohesive_energy_eV_per_atom": 4.24, "band_gap_eV": 0.0, "states_at_fermi_level_per_eV_per_atom": 0.12, "unenhanced_sommerfeld_coefficient_mJ_per_K2_per_mol_of_atoms": 0.28, "density_g_per_cm3": 5.65, "volume_Å3_per_atom": 20.4, "magnetic_order": "antiferromagnetic", "kind_of_order_is_decided_in_this_method": true, "net_moment_μB_per_formula_unit": 0.0, "formation_energy_with_spin_orbit_eV_per_atom": -1.171, "band_gap_with_spin_orbit_eV": 0.0, "states_at_fermi_level_with_spin_orbit_per_eV_per_atom": 0.13, "dimensions_of_bonding": 3, "is_polar": false, "nearest_neighbours_Å": {"Pd–S": 2.36, "U–S": 2.65, "Na–S": 2.91}, "neighbours": {"Na": "7 S at 2.91 to 3.17 Å and 1 Pd at 2.97 Å", "Pd": "4 S (2 at 2.36, 1 at 2.55 and 1 at 2.85 Å), 2 Pd at 2.71 Å, 1 Na at 2.97 Å and 2 U at 3.29 Å", "U": "6 S (2 at 2.65 and 4 at 2.70 Å) and 4 Pd at 3.29 Å [US₆ octahedron, angles 86 to 94°]", "S1": "3 Pd (2 at 2.36 and 1 at 2.85 Å, the nearest two 112° apart), 1 U at 2.65 Å and 3 Na (1 at 2.91 and 2 at 3.01 Å)", "S2": "1 Pd at 2.55 Å, 2 U at 2.70 Å and 4 Na (2 at 3.16 and 2 at 3.17 Å)"}, "shortest_distances_of_other_pairs_Å": {"Na–Na": 3.52, "Na–U": 3.79, "U–U": 3.91}, "lowest_mixture_of_other_formulas": [{"formula": "Na2US3", "space_group": "C2/m", "share_of_atoms": 0.667, "formation_energy_eV_per_atom": -1.719, "structure_is_from": "the Materials Project"}, {"formula": "Pd16S7", "space_group": "I-43m", "share_of_atoms": 0.284, "formation_energy_eV_per_atom": -0.315, "structure_is_from": "the Materials Project"}, {"formula": "PdS", "space_group": "P4_2/m", "share_of_atoms": 0.049, "formation_energy_eV_per_atom": -0.467, "structure_is_from": "the Materials Project"}], "energy_above_that_mixture_meV_per_atom": 94}, "notes_on_the_results": {"notes": ["The states at the Fermi level are averaged over about 0.1 eV. Its bands overlap so little that this average may be what gives it most of them, so they and the Sommerfeld coefficient are only rough.", "Through its 7 S, Na shares faces with 3 Na and 1 U, edges with 4 Na, 3 Pd and 1 U, and corners with 7 Pd and 6 U. Through its 4 S, Pd shares edges with 3 Na, 2 Pd and 2 U, and corners with 7 Na, 2 Pd (Pd–S–Pd 112°) and 1 U. Through its 6 S, U shares faces with 2 Na, edges with 2 Na, 4 Pd and 2 U, and corners with 12 Na and 2 Pd.", "Any gap is under 0.05 eV, as the valence and conduction bands touch or nearly do. DFT can miss strong correlation in the 5f bands of uranium, so the real states at the Fermi level may be quite different.", "With spin–orbit coupling any gap is at most 0.05 eV.", "Its bands, in r²SCAN, touch or overlap only slightly, and that functional can close a real gap."]}, "run_times": {"relaxation_and_ground_state": ["The learned potential PET-OMat, first guess at the structure, which DFT may not use (9 atoms): 12 s on 4 vCPUs (AMD EPYC).", "r²SCAN single point, 2 runs (9 atoms): 19 s (200 k-points, light settings) and 20 s (60 k-points, spin-polarised) on 4 vCPUs (Intel Xeon).", "r²SCAN single point, 15 runs (spin-polarised): from 5 s (9 atoms, 192 k-points, light settings) to 11 min (36 atoms, 160 k-points) on 16 vCPUs, summing to 18 min.", "r²SCAN relaxation, 3 runs (spin-polarised): from 2.6 min (9 atoms, 240 k-points, 8 steps) to 26 min (36 atoms, 60 k-points, 9 steps) on 16 vCPUs (Intel Xeon), summing to 38 min.", "r²SCAN relaxation (36 atoms, 32 k-points, spin-polarised, 7 steps): 21 min on 32 vCPUs (Intel Xeon).", "r²SCAN relaxation, with its SCF unconverged (36 atoms, 32 k-points, spin-polarised): 9.8 min on 16 vCPUs (Intel Xeon).", "r²SCAN single point with band energies, 3 runs (18 atoms, 320 k-points, spin-polarised): from 4.4 min (bands at 45 k-points) to 4.9 min (bands at 74 k-points) on 16 vCPUs (Intel Xeon), summing to 14 min.", "r²SCAN single point with density of states (18 atoms, 4×4×4 k-mesh, 8×8×8 k-mesh for the density of states, spin-polarised): 5.9 min on 16 vCPUs (AMD EPYC).", "r²SCAN+SOC single point with density of states (18 atoms, 4×4×4 k-mesh, 8×8×8 k-mesh for the density of states): 30 min on 16 vCPUs (Intel Xeon).", "r²SCAN+SOC single point with band energies (18 atoms, 4×4×4 k-mesh, bands at 13 k-points): 6.8 min on 16 vCPUs (Intel Xeon).", "Together these used 44 vCPU-hours."]}}